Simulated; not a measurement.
{"formula": "HgZn(AsO4)(OH)", "space_group": "Pnma", "property": "refractive index and optical absorption", "method": {"name": "r²SCAN by independent particles, moved to HSE06's gap, without excitons, local fields, phonons or spin–orbit coupling", "program": "dft", "known_error": "In our tests on 54 crystals with direct gaps over 1.2 eV, it missed the refractive index measured below the gap by 3% on average, while Abbe numbers were about a quarter too high, and absorption near the edge was often only half the measured."}, "notes": ["Local fields, which are strong in a molecule or a molecular ion, would lower the index most along its bonds, and can halve the birefringence. If p, d or f levels of Hg form a band edge, spin–orbit coupling mixes them, which can brighten a weak or forbidden transition, though not one that parity forbids, and can shrink the spread between polarisations.", "The onsets share the error of HSE06's gap. In our tests on 31 oxides and halides of Zn, Cd, Ga, In, Ge, Sn or Sb, HSE06's gap was nearly always narrower than the measured one, by 0.55 eV on average.", "The remaining notes are on the crystal's structure and ground state.", "The gap of an oxide of Zn, Cd, In or tetravalent Sn in r²SCAN is often half the real one."], "structure": {"cell": {"a": 7.713, "b": 6.267, "c": 8.679}, "sites": [["Hg", "4c", 0.1075, 0.25, 0.3302], ["Zn", "4a", 0, 0, 0], ["H", "4c", 0.2583, 0.25, 0.0519], ["As", "4c", 0.15, 0.25, 0.6858], ["O", "4c", 0.1386, 0.25, 0.0874], ["O", "4c", 0.3351, 0.25, 0.5788], ["O", "4c", 0.4888, 0.25, 0.9517], ["O", "8d", 0.136, 0.024, 0.7913]], "relaxed_in": "r²SCAN", "starting_structure": "a measured one from the Crystallography Open Database"}, "values": {"refractive_index_at_long_wavelengths": 1.9, "electronic_permittivity": 3.6, "refractive_index_at_589_nm": 1.94, "refractive_index_at_589_nm_by_polarisation": {"along a": 1.9, "along b": 1.9, "along c": 2.0}, "birefringence_at_long_wavelengths": 0.095, "birefringence_at_589_nm": 0.103, "abbe_number": 33, "onset_of_direct_absorption_at_1_per_μm_eV": 4.0, "onset_above_band_gap_eV": 0.69, "onset_of_direct_absorption_at_10_per_μm_eV": 4.84, "direct_absorption_at_589_nm_per_μm": 0, "efficiency_of_an_ideal_solar_cell_0.5_μm_thick_by_direct_absorption_percent": 0.2}, "ground_state": {"method": "r²SCAN", "program": "dft", "energy_above_hull_meV_per_atom": 0, "magnetic_order": "none"}, "notes_on_the_results": {"notes": ["Every transition is moved up by 1.28 eV, which makes the least direct gap 3.41 eV, as in HSE06. The band gap in HSE06 is 3.32 eV, and without phonons nothing is absorbed between the two.", "The transition across r²SCAN's least direct gap, at Γ, is forbidden or nearly so: its Kane energy 2|p|²/m is under 0.01 eV. The first transition at that point whose mean Kane energy is 1 eV or more lies 1.18 eV higher.", "Direct absorption that is under 1 per μm, but can still matter in a thick piece, begins at the least direct gap of 3.41 eV.", "Some polarisation reaches 1 per μm at 3.85 eV, and at 4.28 eV all of them do, a spread of 0.44 eV. By axis, it is first reached at 3.98 eV along a, 3.85 eV along b and 4.28 eV along c.", "Up to 10 eV, the mean ε₂, smoothed by 0.1 eV, has a peak of 3.3 at 7.7 eV."]}, "run_times": {"this_property": ["HSE06 single point with band energies (36 atoms, 36 k-points, bands at 6 k-points): 52 s on 16 vCPUs (AMD EPYC).", "r²SCAN single point with independent-particle optics (36 atoms, 48 k-points, 24-point k-mesh for the optics, 252 bands, k·p interpolation between the k-points): 2.2 min on 4 vCPUs (AMD EPYC).", "r²SCAN single point with independent-particle optics (36 atoms, 48 k-points, 1 k-point for the optics, 49 empty bands): 44 s on 4 vCPUs (AMD EPYC).", "Together these used 26 vCPU-minutes."]}}